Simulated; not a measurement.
{"formula": "MgAg2Au8", "space_group": "C2/m", "property": "Mössbauer parameters", "of": {"nucleus": "197Au"}, "method": {"name": "r²SCAN", "program": "dft", "known_error": "Those of linear gold(I) were 11 to 38% too small, and those of square-planar gold(III) up to 1.9 mm/s off, most of all where the measured one is near zero."}, "notes": ["Spin–orbit coupling is left out, which can move the gradients at and beside Au. In our tests it moved some heavy elements' by next to nothing, and Bi's in Bi₂Se₃ by over half.", "Where the asymmetry is near 1, the signs and Vzz's axis say little."], "caution": "Some of these results are doubtful; see the notes after them.", "values": {"sites": {"Au1": {"isomer_shift_mm_per_s": null, "quadrupole_splitting_mm_per_s": 0.53, "Vzz_1e21_V_per_m2": 4.63, "asymmetry": 0.69, "Vzz_axis": "along its bonds to Au and Mg"}, "Au2": {"isomer_shift_mm_per_s": null, "quadrupole_splitting_mm_per_s": 0.53, "Vzz_1e21_V_per_m2": 4.48, "asymmetry": 0.89, "Vzz_axis": "at 48° to its shortest bond (to Au)"}, "Au3": {"isomer_shift_mm_per_s": null, "quadrupole_splitting_mm_per_s": -0.96, "Vzz_1e21_V_per_m2": -8.86, "asymmetry": 0.36, "Vzz_axis": "at 43° to its shortest bond (to Au)"}, "Au4": {"isomer_shift_mm_per_s": null, "quadrupole_splitting_mm_per_s": -0.72, "Vzz_1e21_V_per_m2": -6.76, "asymmetry": 0.26, "Vzz_axis": "at 40° to its shortest bond (to Au)"}}}, "structure": {"cell": {"a": 14.875, "b": 4.085, "c": 6.529, "beta": 105.33}, "sites": [["Mg", "2a", 0, 0, 0], ["Ag", "4i", 0.2749, 0, 0.3677], ["Au", "4i", 0.0904, 0, 0.4452], ["Au", "4i", 0.1812, 0, 0.911], ["Au", "4i", 0.3651, 0, 0.8219], ["Au", "4i", 0.4542, 0, 0.2705]], "relaxed_in": "r²SCAN", "starting_structure": "a calculated one from the Alexandria database"}, "ground_state": {"method": "r²SCAN", "program": "dft", "energy_above_hull_meV_per_atom": 2, "magnetic_order": "none"}, "notes_on_the_results": {"notes": ["The parameters are for atoms at rest. Velocities are for the γ ray of 77.3 keV. The splitting has the sign of eQVzz, for the ground level's tabulated quadrupole moment Q of +547 mb (Stone, IAEA, INDC(NDS)-0833, 2021). A site's number counts its element's sites in the structure's order.", "At Au1 the isomer shift comes out as +0.35 mm/s.", "At Au2 the isomer shift comes out as +0.30 mm/s.", "At Au2, a coarser mesh of k-points changes the quadrupole splitting by 0.03 mm/s.", "At Au3 the isomer shift comes out as +0.71 mm/s.", "At Au4 the isomer shift comes out as +0.44 mm/s.", "By Löwdin's projections in the DFT code, Au1's d orbitals hold 9.80 electrons, and dxy + dx²−y² − (dxz + dyz)/2 − dz² is 0.00, with z along the axis of Vzz; Au3's d orbitals hold 9.79 electrons, and dxy + dx²−y² − (dxz + dyz)/2 − dz² is +0.01, with z along the axis of Vzz; Au4's d orbitals hold 9.79 electrons, and dxy + dx²−y² − (dxz + dyz)/2 − dz² is +0.01, with z along the axis of Vzz. These counts move charge from anions to cations, so they compare only between sites with like neighbours, and to about 0.03 electron. A positive imbalance makes Vzz more positive, but uneven p orbitals, which aren't counted, often outweigh it.", "The isomer shift is against a source in Pt, from the density at the nucleus by a straight line that is fitted to the measured shifts of 12 sites. It misses those by nearly a fifth of their range, so the shift isn't given as a value."]}, "run_times": {"this_property": ["r²SCAN single point with electric field gradients (11 atoms, 1,080 k-points): 37 s on 16 vCPUs (Intel Xeon).", "r²SCAN single point with electric field gradients on a coarser k-mesh as a check (11 atoms, 450 k-points): 48 s on 4 vCPUs (Intel Xeon).", "r²SCAN single point (11 atoms, 450 k-points): 19 s on 16 vCPUs (Intel Xeon).", "Together these used 18 vCPU-minutes."]}}